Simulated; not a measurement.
{"formula": "SnGeO3", "space_group": "P2_1/c", "property": "Seebeck coefficient against doping and temperature", "of": {"carriers": "electrons"}, "method": {"name": "Boltzmann equation at a constant relaxation time, on HSE06's bands with spin–orbit coupling, as our own script fitted them to its levels and r²SCAN's", "program": "The DFT code and BoltzTraP2 26.3.1", "known_error": "In our only tests with gaps over 1 eV in r²SCAN, on three oxides and TiCoSb, whose gaps reach 2.2 eV, it fell short of all 14 measured coefficients, typically by a third. Our checks add no k-points between the lines that a note describes, so a value can occasionally be off by several times what they show, above all where many bands cross near an edge, as in a supercell."}, "notes": ["Each mass is that of one parabolic band with as many electrons and the same conductivity or Seebeck coefficient.", "The values without an axis are for grains of all orientations side by side. In so low a symmetry the axes are the conductivity's principal ones, which are found anew at each doping and temperature.", "While one sign of carrier conducts, the coefficient depends on how the relaxation time changes with energy, and not on its length. The second set of values has scattering in proportion to the density of states, which in doped crystals missed measurements by more, nearly always falling short, and sometimes had the wrong sign.", "The highest power factor is sought among the dopings of 10¹⁷ to 10²¹ per cm³ that give the coefficient the carriers' own sign, and leave the Fermi level within 0.5 eV of the gap.", "Doping only moves the Fermi level in the static crystal's bands, which is crude at 10²¹ per cm³. Phonon drag and polarons are left out, and whether the crystal can be so doped or so heated isn't calculated.", "The remaining notes are on the crystal's structure and ground state.", "The gap in r²SCAN+rVV10 is typically 20 to 30% too narrow, by our tests."], "caution": "Some of these results are doubtful; see the notes after them.", "values": {"net_doping_per_cm3": [1e+18, 1e+19, 1e+20, 1e+21], "seebeck_coefficient_microvolt_per_K": {"300 K": [-428, -235, -82, null], "600 K": [-519, -323, -144, -47], "900 K": [-575, -378, -191, -68]}, "seebeck_coefficient_with_scattering_by_density_of_states_microvolt_per_K": {"300 K": [-382, -193, -53, null], "600 K": [-469, -274, -101, -8], "900 K": [-520, -323, -139, -20]}, "seebeck_coefficient_by_axis_microvolt_per_K": {"best conducting": {"300 K": [-428, -236, -82, null], "600 K": [-521, -324, -146, -52], "900 K": [-578, -381, -195, -74]}, "second": {"300 K": [-429, -236, -83, null], "600 K": [-522, -325, -147, -51], "900 K": [-579, -382, -196, -73]}, "third": {"300 K": [-425, -232, -77, null], "600 K": [-512, -315, -135, -18], "900 K": [-560, -363, -174, -30]}}, "conductivity_over_relaxation_time_1e18_per_ohm_m_s": {"300 K": [0.048, 0.48, 4.6, null], "600 K": [0.046, 0.46, 4.4, 35], "900 K": [0.044, 0.44, 4.3, 35]}, "conductivity_over_relaxation_time_by_axis_1e18_per_ohm_m_s": {"best conducting": {"300 K": [0.058, 0.58, 5.6, null], "600 K": [0.056, 0.56, 5.5, 47], "900 K": [0.055, 0.55, 5.3, 46]}, "second": {"300 K": [0.054, 0.54, 5.3, null], "600 K": [0.053, 0.53, 5.2, 45], "900 K": [0.052, 0.52, 5.1, 45]}, "third": {"300 K": [0.031, 0.3, 2.8, null], "600 K": [0.029, 0.28, 2.6, 14], "900 K": [0.026, 0.26, 2.4, 13]}}, "fermi_level_above_the_conduction_band_bottom_eV": {"300 K": [-0.06, 0.0, 0.12, null], "600 K": [-0.18, -0.06, 0.1, 0.49], "900 K": [-0.32, -0.14, 0.07, 0.48]}, "conductivity_mass_in_electron_masses": {"300 K": [0.59, 0.59, 0.62, null], "600 K": [0.61, 0.61, 0.63, 0.8], "900 K": [0.64, 0.64, 0.66, 0.81]}, "seebeck_mass_in_electron_masses": {"300 K": [0.6, 0.6, 0.61, null], "600 K": [0.61, 0.61, 0.62, 0.79], "900 K": [0.63, 0.63, 0.64, 0.78]}, "highest_power_factor_over_relaxation_time_1e10_W_per_m_K2_s": {"300 K": 3.3, "600 K": 9.3, "900 K": 17}, "doping_at_that_power_factor_per_cm3": {"300 K": 4e+19, "600 K": 1e+20, "900 K": 3e+20}, "seebeck_coefficient_at_that_power_factor_microvolt_per_K": {"300 K": -131, "600 K": -132, "900 K": -127}, "gap_of_these_bands_eV": 2.85}, "structure": {"cell": {"a": 6.874, "b": 9.084, "c": 5.8, "beta": 104.42}, "sites": [["Sn", "4e", 0.1307, 0.0793, 0.2857], ["Ge", "4e", 0.2852, 0.7367, 0.5172], ["O", "4e", 0.1024, 0.6236, 0.9642], ["O", "4e", 0.1573, 0.5687, 0.4745], ["O", "4e", 0.435, 0.7427, 0.8121]], "relaxed_in": "r²SCAN+rVV10", "starting_structure": "a calculated one from the Alexandria database"}, "ground_state": {"method": "r²SCAN+rVV10", "program": "dft", "energy_above_hull_meV_per_atom": 128, "magnetic_order": "none"}, "notes_on_the_results": {"notes": ["The bands are r²SCAN's, corrected by a fit to HSE06's own levels at 37 k-points. Near the edges the fit misses a point that is left out of it by about 1 meV, on average.", "The bands have a gap of 2.85 eV, against a gap of 2.25 eV in r²SCAN with spin–orbit coupling.", "Within 0.3 eV of their bottom, the conduction bands have minima at the zone-boundary point k = (0.5, 0, 0) (one valley). Here k is in the reciprocal axes of the conventional cell. Valleys with a barrier of under 15 meV between them count as one. Where two bands cross, the interpolation can make the crossing look like a valley.", "The sums count the calculated bands' states within 1.2 eV of the band edges, with BoltzTraP2's limit on the Fermi function's argument (fd._FD_XMAX) set to 60. For the second set, our script finds the mean squared velocity at each energy in bins of 0.005 meV, on up to eight randomly shifted k-meshes.", "BoltzTraP2 interpolated the bands from 473 k-points that symmetry leaves distinct, and misses further points near the edges by about 1 meV. The crystal's lattice planes lie up to 9.1 Å apart, so each k-point near a band edge was put on a line of 12 across the zone, at right angles to those planes. As a check, the sums were repeated with lines of half as many, and with a Fourier series that is smoother from one line to the next, each time with other random shifts. That changes the given tables of Seebeck coefficients and conductivities by 5% or less, with a coefficient's size taken as at least 86 μV/K and at most 500.", "A null Seebeck coefficient at one doping is where the Fermi level would lie over 0.5 eV beyond the gap, which wasn't calculated.", "The remaining notes are on the crystal's structure and ground state.", "Another structure of this formula, one from OQMD in space group R-3, lies 106 meV per atom below the crystal."]}, "run_times": {"this_property": ["r²SCAN single point (20 atoms, 36 k-points): 16 s on 4 vCPUs (AMD EPYC).", "r²SCAN single point (20 atoms, 120 k-points): 8 s on 16 vCPUs (AMD EPYC).", "r²SCAN single point with band energies (20 atoms, 36 k-points, bands at 77 k-points): 13 s on 16 vCPUs (AMD EPYC).", "r²SCAN single point with band energies (20 atoms, 36 k-points, bands at 10 k-points): 17 s on 4 vCPUs (AMD EPYC).", "r²SCAN+SOC single point with band energies, 6 runs (20 atoms, 36 k-points): from 13 s (bands at 13 k-points) to 51 s (bands at 68 k-points) on 16 vCPUs (AMD EPYC), summing to 3.0 min.", "Gaussian-process model of a hybrid's correction to the bands, 3 runs: 1 s each on 4 vCPUs (Intel Xeon), summing to 3 s.", "HSE06+SOC single point with band energies, 3 runs (20 atoms, 12 k-points, light settings): from 66 s (bands at 9 k-points) to 98 s (bands at 12 k-points) on 32 vCPUs, summing to 4.3 min.", "r²SCAN+SOC single point with band energies, 4 runs (20 atoms, 36 k-points): from 58 s to 3.0 min (both of those: bands at 71 k-points) on 16 vCPUs (Intel Xeon), summing to 9.0 min.", "BoltzTraP2, band interpolation and Boltzmann transport, 3 runs (20 atoms, 6 bands): from 9 s to 11 s (both of those: 473 irreducible k-points) on 4 vCPUs (AMD EPYC), summing to 30 s.", "BoltzTraP2, band interpolation and search for valleys (20 atoms, 6 bands, 194 irreducible k-points): 3 s on 4 vCPUs (AMD EPYC).", "Together these used 5.7 vCPU-hours."]}}